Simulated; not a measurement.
{"formula": "NaCaAlF6·H2O", "space_group": "C2/c", "property": "orbital make-up of the electronic states", "method": {"name": "r²SCAN, with Löwdin's projections of the states", "program": "our DFT code", "known_error": "In our tests on 61 crystals, our DFT code and VASP agreed within 0.05 eV on a centre and 1 point on a share nine times in ten, but another choice of orbitals often changes a share by 10 to 60% of itself, and typically moves a centre by 0.1 eV, or by 0.3 for an early metal's d and 0.7 for a metal's p."}, "notes": ["Our DFT code projects the states on free atoms' orbitals, made orthogonal by Löwdin's method, and our own script averages over energy, so counts and shares are approximate.", "A shell's centre is the mean energy of the middle 80% of its filled states, over all its element's atoms, and its marks are the means around their 10% and 90% points. Its count includes its share of the bonds, so a formally empty shell has one too.", "What a shell has below the lowest energy that is counted, as in the 2s bands of N, O and F, is left out, so its count can be short.", "Energies are from the valence-band top, and states are counted down to −12 eV. A shell may have gaps between its marks, so its centre is a mean and needn't be a level. Weight in a distant band can pull a mark far out, and the centre too.", "The shares of the highest filled and the lowest empty state are means over any states that are degenerate with them. Those within 0.3 eV can differ, since a flatter band nearby can outweigh that state.", "The empty d shell of Ca is projected on for the shares, and not for the counts.", "The d shell of Ca is wide enough to take in part of the neighbours' states, so its weight in the filled states can be too high.", "The remaining notes are on the crystal's structure and ground state.", "The gap of a halide in r²SCAN is typically 25 to 35% too narrow, by our tests."], "caution": "Some of these results are doubtful; see the notes after them.", "structure": {"cell": {"a": 12.086, "b": 10.375, "c": 9.834, "beta": 127.49}, "sites": [["Na", "8f", 0.1151, 0.1205, 0.4932], ["Ca", "4e", 0, 0.4232, 0.25], ["Ca", "4e", 0, 0.8168, 0.25], ["Al", "8f", 0.2225, 0.1238, 0.2555], ["O", "8f", 0.1098, 0.3766, 0.9296], ["H", "8f", 0.1231, 0.3913, 0.0365], ["H", "8f", 0.2028, 0.3836, 0.9597], ["F", "8f", 0.0879, 0.2403, 0.1978], ["F", "8f", 0.1023, 0.0013, 0.2235], ["F", "8f", 0.149, 0.1074, 0.0291], ["F", "8f", 0.1547, 0.499, 0.203], ["F", "8f", 0.1628, 0.2508, 0.7157], ["F", "8f", 0.2002, 0.3651, 0.5197]], "relaxed_in": "r²SCAN", "starting_structure": "a calculated one from the Materials Project"}, "values": {"filled_shells": {"Al 3p": {"electrons_per_atom": 0.5, "centre_eV": -3.16, "lower_mark_eV": -3.6, "upper_mark_eV": -2.0}, "O 2p": {"electrons_per_atom": 5.0, "centre_eV": -2.41, "lower_mark_eV": -6.0, "upper_mark_eV": -0.1}, "H 1s": {"electrons_per_atom": 0.3, "centre_eV": -5.56, "lower_mark_eV": -6.1, "upper_mark_eV": -2.9}, "F 2p": {"electrons_per_atom": 5.7, "centre_eV": -1.83, "lower_mark_eV": -3.6, "upper_mark_eV": -0.6}}, "shares_within_0.3_eV_of_the_valence_band_top_percent": {"O 2p": 65, "F 2p": 32, "Ca 3d": 2, "the rest": 1}, "shares_within_0.3_eV_of_the_conduction_band_bottom_percent": {"H 1s": 8, "Ca 3d": 2, "F 2p": 1, "O 2p": 1, "Al 3p": 1, "the rest": 87}, "shares_of_the_highest_filled_state_percent": {"O 2p": 67, "F 2p": 31, "Ca 3d": 1, "the rest": 1}, "shares_of_the_lowest_empty_state_percent": {"H 1s": 7, "Ca 3d": 2, "O 2p": 1, "the rest": 90}}, "ground_state": {"method": "r²SCAN", "program": "our DFT code", "energy_above_hull_meV_per_atom": 0, "magnetic_order": "none"}, "notes_on_the_results": {"notes": ["The rest of the states lies in shells that aren't named, such as most elements' outer s, or in no orbital, as between the atoms. At the conduction-band bottom it is so large that the named shells are a poor description. Most metals' empty p shells aren't projected on, so their neighbours' counts and shares take in part of that weight."]}, "run_times": {"this_property": ["Our DFT code, r²SCAN single point with density of states, 2 runs (48 atoms, 4×4×4 k-mesh, 8×8×8 k-mesh for the density of states): 95 s to 2.0 min each on 16 vCPUs (AMD EPYC).", "Of these, the runs added for the analysis of the shells (methods run: r²SCAN) used 25 vCPU-minutes.", "Of these, the runs added for the analysis of the band edges (methods run: r²SCAN) used 32 vCPU-minutes.", "A calculation may also rest on runs that weren't added for it."]}}